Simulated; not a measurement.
{"material": "amorphous SiO₂/largely crystalline HfO₂ with an oxide layer of 75% Lu and 25% Dy", "family": "dipole layers between amorphous silica and largely crystalline hafnia", "design": {"dopant": "Dy", "codopant": "Lu", "share": 75}, "added_cations_1e14_per_cm2": {"Dy": 1.81, "Lu": 5.44}, "method": "Learned potentials made this structure. NEP89 quenched the two films, and PET-MAD relaxed them, and then, with every mass set to 25 u, melted the middle of the stack at 5000 K, held it at 3200 K for 4.5 ps, cooled it to 1400 K in 9 ps and then to 100 K, and relaxed it. r²SCAN in our DFT code at 500 eV (PAW, Γ point, dipole correction) then relaxed it for up to 12 steps, towards 0.12 eV/Å. Atoms tagged 0 stayed where the potentials put them, and those tagged 2 moved as one body. The undoped stacks' and crystalline oxides' values were calculated beforehand in our DFT code, with the same PAW files. A threshold shift is the vacuum step of a blank, which is the same stack with a layer of HfO₂, less this stack's. The learned potential is poor for open 4f shells, so it melted Y in place of Dy, and only the DFT relaxation tells the two apart. There Dy is trivalent, with its 4f electrons held in the core, so their levels are left out of the gap.", "check_against_measurements": "This method missed its check: for six elements, differences between mean shifts were 0.32 V off, where 0.25 was allowed and predicting no change gives 0.44. That supports a large change's direction, and not its size. The other quantities are unchecked. Measured with Dy alone, in other stacks: about −0.25 V from a 1 nm cap, of which an unknown share reached the interface (Van Elshocht et al., Journal of Vacuum Science and Technology B 27, 209, 2009). No measured shift was compared for Lu.", "limits": "There is no silicon channel, gate metal or fixed charge, and the layer was put at the interface by hand. The potentials have no explicit long-range electrostatics. PET-MAD's energies favour large dipoles more than r²SCAN's do, so it probably exaggerates differences between layers. The slab's free faces can set its gap. The melt's height is fixed by an assumed volume for each oxide, which the added thickness mostly repeats.", "note": "This is one small glass. Its step scatters from glass to glass by 0.6 to 1.2 V, depending on the layer, so only the mean of many is a prediction. A state's shares are as our DFT code divides it among the atoms, and another division would give other shares.", "caution": "Some of these results are doubtful; see the notes after them.", "zero_of_the_shifts": "The blank only adds HfO₂ to HfO₂, which should shift nothing, yet its vacuum step lies 0.26 ± 0.05 V from that of the stack with no layer, for an unknown cause. So the zero of these shifts is unsure by about that much, and those from the blank were mostly more negative than the measured ones.", "threshold_shift_of_all_cells_V": {"mean": -0.384, "standard_error": 0.072, "cells": 127, "mean_from_the_stack_with_no_layer": -0.117}, "r2SCAN": {"vacuum_step_hafnia_less_silica_eV": -2.103, "slab_gap_eV": 3.681, "highest_filled_state_shares": {"O": 0.92, "Si": 0.01, "Hf": 0.01, "Lu": 0.05, "Dy": 0.01}, "lowest_empty_state_shares": {"O": 0.39, "Si": 0.0, "Hf": 0.61, "Lu": 0.0, "Dy": 0.0}, "threshold_shift_V": 0.423, "largest_force_left_eV_per_angstrom": 0.118, "dopants": {"Dy": {"effective_coordination_number": 5.07, "oxygen_bond_angstrom": 2.248, "share_of_its_oxygens_on_Si": 0.56, "share_of_its_oxygens_on_Hf": 0.44}, "Lu": {"effective_coordination_number": 5.14, "oxygen_bond_angstrom": 2.199, "share_of_its_oxygens_on_Si": 0.6, "share_of_its_oxygens_on_Hf": 0.36}}, "Si_O_Si_bridges": 40, "oxygens_on_one_Si": 16, "O_O_bonds": 0}, "structure_from_the_learned_potentials": {"cell_angstrom": [10.5, 10.5, 29.0], "elements": "O O Si O O Si O Si Si O O O Si O O O O O O O O O O Si O O O O O Si Si O Si Si O O O O Si O O O O Si Si O Si Si Si O O Si Si O Si O O O Si O O O Si O Si O O Si O O O Si O O Hf O O O Hf O Hf O O O O O O Hf O O Hf O O O O O Hf O Hf O Hf O Hf O Hf Hf O Hf Hf Hf O Hf O O Hf O O Hf O Hf O Hf O O O O O O O O Hf Hf O Hf O O O O Hf O Hf O O O O O Lu O O O Lu O Lu O O Lu O Lu Dy Lu O O O Dy", "tags": "10111001000001111011110001100110010111100010001010000010110100100001101012122121121112211211112112221122221222212121212211221221111211122221121211111111111111111111", "positions_angstrom": [[7.242, 8.084, 11.581], [4.267, 9.809, 8.733], [3.127, 0.347, 11.954], [8.956, 5.46, 13.07], [0.143, 0.648, 13.851], [1.011, 0.326, 6.686], [6.202, 9.382, 6.812], [6.167, 0.746, 12.521], [4.406, 6.244, 7.154], [1.91, 1.123, 5.584], [3.037, 5.492, 7.545], [6.726, 3.792, 5.125], [10.164, 8.204, 6.573], [1.13, 6.465, 9.95], [6.354, 1.883, 13.617], [4.22, 7.551, 16.105], [8.452, 3.173, 11.642], [7.624, 4.59, 7.543], [10.284, 3.143, 13.375], [6.907, 7.404, 14.141], [2.318, 9.569, 12.534], [2.851, 0.696, 10.401], [8.337, 10.475, 7.803], [10.288, 6.881, 9.114], [7.386, 8.302, 8.852], [1.919, 4.006, 9.305], [9.277, 9.552, 10.745], [5.408, 3.419, 7.406], [9.9, 5.67, 8.108], [1.693, 1.044, 14.197], [7.634, 8.466, 13.128], [10.489, 1.35, 7.391], [3.357, 1.663, 6.111], [1.477, 4.96, 10.522], [8.288, 2.269, 6.471], [0.068, 4.473, 11.105], [2.581, 5.046, 11.704], [4.037, 6.85, 13.178], [8.219, 8.415, 10.32], [9.252, 4.658, 5.621], [2.946, 2.609, 7.392], [0.332, 9.541, 5.96], [7.196, 10.09, 13.166], [2.288, 4.052, 7.72], [7.985, 3.82, 6.153], [8.599, 2.178, 9.107], [7.621, 2.566, 10.36], [4.647, 9.438, 7.192], [2.729, 9.991, 9.276], [0.233, 6.815, 5.938], [1.908, 10.267, 7.91], [6.268, 4.406, 8.396], [8.918, 1.454, 7.709], [4.84, 5.424, 5.789], [3.31, 2.873, 15.958], [10.433, 8.205, 8.187], [2.588, 5.331, 14.512], [6.557, 3.687, 9.821], [7.622, 9.087, 7.466], [9.231, 7.09, 10.296], [4.16, 0.255, 6.339], [5.475, 5.844, 8.363], [9.618, 4.189, 12.368], [4.175, 7.852, 6.945], [10.364, 5.351, 6.576], [8.543, 8.26, 6.413], [1.026, 4.237, 6.719], [2.631, 6.004, 13.029], [1.459, 7.119, 12.944], [4.233, 2.712, 5.195], [6.906, 1.281, 11.109], [5.255, 3.833, 5.81], [1.887, 2.399, 15.191], [6.527, 0.82, 23.815], [6.783, 2.568, 19.626], [6.53, 4.32, 23.825], [1.276, 0.818, 23.816], [7.882, 0.872, 19.978], [2.572, 9.56, 23.446], [0.099, 0.824, 20.157], [6.786, 5.937, 19.798], [9.297, 2.568, 22.056], [5.354, 0.729, 20.118], [2.526, 1.146, 19.365], [5.302, 4.398, 20.278], [8.969, 7.82, 23.868], [6.575, 6.066, 21.863], [4.101, 4.497, 18.628], [2.546, 4.149, 19.803], [6.572, 9.57, 21.858], [1.31, 5.915, 19.765], [0.474, 7.863, 20.154], [5.532, 5.958, 18.133], [0.273, 9.528, 18.114], [6.576, 2.576, 21.861], [8.057, 7.474, 19.618], [8.583, 6.157, 14.933], [1.324, 6.064, 21.863], [2.574, 2.564, 23.449], [6.528, 7.821, 23.817], [6.819, 9.577, 19.698], [9.086, 7.629, 16.355], [7.824, 9.566, 23.442], [4.044, 9.562, 22.056], [10.41, 0.818, 22.342], [7.824, 2.566, 23.446], [7.632, 2.101, 17.761], [7.824, 6.067, 23.448], [2.573, 6.062, 23.451], [10.409, 7.817, 22.342], [3.717, 7.814, 23.873], [4.214, 0.682, 18.382], [3.722, 4.312, 23.875], [8.416, 2.554, 14.999], [5.158, 7.814, 22.345], [2.744, 3.939, 17.082], [4.046, 6.064, 22.062], [9.209, 0.856, 18.245], [1.276, 7.814, 23.818], [10.413, 4.317, 22.346], [5.541, 9.607, 18.051], [1.434, 9.753, 19.699], [8.969, 0.814, 23.867], [9.296, 9.568, 22.05], [7.79, 4.288, 19.572], [3.717, 0.809, 23.869], [1.326, 2.574, 21.862], [2.09, 10.283, 15.12], [0.097, 4.351, 20.269], [3.107, 9.266, 18.698], [4.432, 7.813, 18.103], [5.163, 4.316, 22.35], [8.235, 9.546, 18.267], [1.12, 2.649, 19.704], [0.228, 6.203, 18.146], [4.049, 2.566, 22.062], [1.322, 9.565, 21.859], [8.972, 4.315, 23.869], [5.158, 0.814, 22.343], [2.961, 6.382, 18.572], [9.53, 7.89, 18.29], [1.28, 4.317, 23.824], [0.076, 2.498, 18.026], [9.297, 6.067, 22.059], [5.112, 2.714, 18.348], [9.201, 8.442, 13.628], [0.664, 8.508, 11.523], [7.059, 5.028, 15.522], [4.728, 0.122, 12.212], [10.113, 5.0, 15.684], [8.774, 1.568, 13.283], [9.627, 0.634, 16.321], [10.263, 2.855, 15.831], [4.558, 3.679, 15.294], [5.441, 7.837, 20.09], [10.341, 9.368, 15.386], [3.93, 1.465, 16.521], [2.862, 8.428, 14.427], [5.132, 5.958, 14.857], [1.438, 5.859, 16.286], [2.02, 8.797, 10.015], [2.618, 1.531, 12.949], [1.298, 7.813, 15.658], [6.534, 2.766, 15.835]]}, "structure_after_r2SCAN": {"cell_angstrom": [10.5, 10.5, 29.0], "elements": "O O Si O O Si O Si Si O O O Si O O O O O O O O O O Si O O O O O Si Si O Si Si O O O O Si O O O O Si Si O Si Si Si O O Si Si O Si O O O Si O O O Si O Si O O Si O O O Si O O Hf O O O Hf O Hf O O O O O O Hf O O Hf O O O O O Hf O Hf O Hf O Hf O Hf Hf O Hf Hf Hf O Hf O O Hf O O Hf O Hf O Hf O O O O O O O O Hf Hf O Hf O O O O Hf O Hf O O O O O Lu O O O Lu O Lu O O Lu O Lu Dy Lu O O O Dy", "tags": "10111001000001111011110001100110010111100010001010000010110100100001101012122121121112211211112112221122221222212121212211221221111211122221121211111111111111111111", "positions_angstrom": [[7.175, 8.167, 11.51], [4.267, 9.809, 8.733], [3.063, 0.475, 11.875], [8.82, 5.546, 12.943], [0.046, 0.717, 13.642], [1.011, 0.326, 6.686], [6.202, 9.382, 6.812], [6.069, 0.823, 12.448], [4.406, 6.244, 7.154], [1.91, 1.123, 5.584], [3.037, 5.492, 7.545], [6.726, 3.792, 5.125], [10.164, 8.204, 6.573], [1.163, 6.475, 9.87], [6.193, 1.966, 13.541], [4.037, 7.847, 15.945], [8.419, 3.21, 11.596], [7.624, 4.59, 7.543], [10.238, 3.274, 13.317], [6.746, 7.563, 14.042], [2.211, 9.744, 12.48], [2.812, 0.78, 10.315], [8.337, 10.475, 7.803], [10.288, 6.881, 9.114], [7.386, 8.302, 8.852], [1.925, 3.995, 9.309], [9.202, 9.647, 10.678], [5.408, 3.419, 7.406], [9.9, 5.67, 8.108], [1.566, 1.185, 14.048], [7.523, 8.588, 13.045], [10.489, 1.35, 7.391], [3.357, 1.663, 6.111], [1.449, 4.988, 10.484], [8.288, 2.269, 6.471], [0.003, 4.545, 11.022], [2.503, 5.098, 11.711], [3.919, 7.031, 13.055], [8.2, 8.458, 10.288], [9.252, 4.658, 5.621], [2.946, 2.609, 7.392], [0.332, 9.541, 5.96], [7.113, 10.202, 13.11], [2.288, 4.052, 7.72], [7.985, 3.82, 6.153], [8.599, 2.178, 9.107], [7.6, 2.587, 10.326], [4.647, 9.438, 7.192], [2.732, 10.01, 9.262], [0.233, 6.815, 5.938], [1.908, 10.267, 7.91], [6.268, 4.406, 8.396], [8.918, 1.454, 7.709], [4.84, 5.424, 5.789], [3.121, 3.094, 15.74], [10.433, 8.205, 8.187], [2.458, 5.607, 14.473], [6.536, 3.708, 9.821], [7.622, 9.087, 7.466], [9.254, 7.162, 10.308], [4.16, 0.255, 6.339], [5.475, 5.844, 8.363], [9.55, 4.286, 12.286], [4.175, 7.852, 6.945], [10.364, 5.351, 6.576], [8.543, 8.26, 6.413], [1.026, 4.237, 6.719], [2.528, 6.168, 12.942], [1.335, 7.251, 12.819], [4.233, 2.712, 5.195], [6.849, 1.33, 11.065], [5.255, 3.833, 5.81], [1.711, 2.574, 15.002], [6.145, 1.09, 23.592], [6.43, 2.81, 19.426], [6.148, 4.589, 23.602], [0.894, 1.088, 23.592], [7.53, 1.127, 19.768], [2.19, 9.83, 23.223], [-0.271, 1.08, 19.93], [6.422, 6.191, 19.577], [8.915, 2.838, 21.833], [4.994, 0.984, 19.923], [2.151, 1.401, 19.095], [4.928, 4.703, 20.078], [8.587, 8.09, 23.644], [6.193, 6.336, 21.64], [3.761, 4.737, 18.422], [2.179, 4.413, 19.571], [6.19, 9.84, 21.635], [0.948, 6.165, 19.558], [0.094, 8.139, 19.94], [5.176, 6.203, 17.906], [-0.041, 9.758, 17.843], [6.194, 2.846, 21.638], [7.659, 7.762, 19.413], [8.42, 6.321, 14.78], [0.942, 6.334, 21.64], [2.192, 2.834, 23.226], [6.146, 8.091, 23.594], [6.49, 9.829, 19.484], [8.811, 7.853, 16.195], [7.442, 9.836, 23.219], [3.662, 9.832, 21.833], [10.028, 1.088, 22.119], [7.442, 2.836, 23.223], [7.263, 2.334, 17.554], [7.442, 6.336, 23.225], [2.191, 6.331, 23.228], [10.027, 8.086, 22.119], [3.335, 8.084, 23.65], [3.884, 0.929, 18.178], [3.34, 4.582, 23.652], [8.25, 2.904, 14.812], [4.776, 8.084, 22.122], [2.484, 4.108, 16.877], [3.664, 6.334, 21.84], [8.854, 1.128, 17.981], [0.894, 8.083, 23.595], [10.031, 4.587, 22.123], [5.214, 9.857, 17.864], [1.066, 10.027, 19.454], [8.587, 1.084, 23.644], [8.914, 9.838, 21.827], [7.418, 4.544, 19.367], [3.335, 1.078, 23.646], [0.944, 2.844, 21.639], [1.941, 10.476, 15.052], [-0.264, 4.61, 20.053], [2.764, 9.517, 18.525], [4.088, 8.076, 17.936], [4.781, 4.586, 22.126], [7.917, 9.813, 18.063], [0.772, 2.904, 19.487], [-0.135, 6.445, 17.97], [3.667, 2.836, 21.839], [0.94, 9.835, 21.636], [8.59, 4.585, 23.646], [4.776, 1.084, 22.12], [2.582, 6.618, 18.294], [9.186, 8.142, 18.11], [0.898, 4.586, 23.601], [-0.265, 2.75, 17.822], [8.915, 6.337, 21.836], [4.734, 2.952, 18.227], [9.082, 8.522, 13.544], [0.562, 8.696, 11.477], [6.887, 5.229, 15.397], [4.645, 0.178, 12.141], [9.966, 5.253, 15.55], [8.653, 1.678, 13.253], [9.304, 0.896, 16.061], [10.109, 3.145, 15.636], [4.361, 3.931, 15.109], [5.057, 8.078, 19.889], [10.155, 9.568, 15.295], [3.774, 1.702, 16.301], [2.69, 8.599, 14.324], [4.974, 6.204, 14.785], [1.265, 6.114, 16.213], [2.014, 8.843, 10.03], [2.562, 1.677, 12.847], [1.099, 8.03, 15.542], [6.338, 2.996, 15.596]]}, "notes_on_the_results": {"known_limit": "Where our DFT code holds a lanthanide's 4f shell in the core, it uses pslibrary's PAW files with an added f projector. That projector was set by agreement with VASP, so a repeat in VASP isn't wholly independent. "}, "run_times": ["melt and quench of 2 cells with the learned potential PET-MAD, 64 runs (164 atoms): 2,667 to 5,602 s each on 4 vCPUs (AMD EPYC, Intel Xeon).", "r²SCAN relaxation in our DFT code, 127 runs (164 atoms): 112 to 2,844 s each on 16 vCPUs (AMD EPYC, Intel Xeon).", "HSE06 single point in our DFT code, 4 runs (164 atoms): 563 to 2,771 s each on 16 vCPUs (AMD EPYC, Intel Xeon)."]}